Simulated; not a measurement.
{"formula": "LiCuNiF6", "space_group": "P4_2nm", "property": "magnetic ground state among collinear orders", "method": {"name": "r²SCAN+U (U = 3 eV on Cu and 2.4 eV on Ni)", "program": "dft", "known_error": "On oxides and halides with a U in our tests, it told rightly whether a magnet has a net moment or is an antiferromagnet in 158 of 184, missed measured ordered moments by 0.3 μB on average, and gave an order to 10 of 11 that really have none. Its competing phases and elements may have used any of our builds. Put on one zero, their energies agreed within 0.13 meV per atom in nine of ten, but about one magnetic run in fifty ended in another state."}, "notes": ["The moments are spins alone, and a site's is that within a sphere whose radius is about 0.4 of its atom's shortest bond.", "A label such as F1 counts that element's sites, in the structure's order.", "In our tests on five chlorides and bromides, the gap in r²SCAN with a U was up to 1.5 eV too narrow. We have tested no fluoride, whose gap may be several eV too narrow.", "Where Cu is beyond divalent, the gap and the moments can be false: r²SCAN with a U gave both to LaCuO₃, whose films are paramagnetic metals (Wang et al., arXiv:2504.07369, 2025)."], "caution": "Some of these results are doubtful; see the notes after them.", "values": {"magnetic_order": "ferrimagnetic", "kind_of_order_is_decided_in_this_method": true, "net_moment_μB_per_formula_unit": 0.0, "site_moments_μB": {"Cu": 1.2, "Ni": -1.68, "F1": 0.09, "F2": 0.09, "F3": 0.09}, "list_of_orders": [{"order": "the ground state's order (spins opposed in all of the Cu–Ni pairs at 3.01 Å, all at 3.55 Å and all at 5.92 Å)", "energy_meV_per_magnetic_atom": -62}, {"order": "spins opposed in none of the Cu–Ni pairs at 3.01 Å, all at 3.55 Å and none at 5.92 Å", "energy_meV_per_magnetic_atom": -59}, {"order": "spins opposed in all of the Cu–Ni pairs at 3.01 Å, half at 3.55 Å and all at 5.92 Å", "energy_meV_per_magnetic_atom": -35}, {"order": "spins opposed in all of the Cu–Ni pairs at 3.01 Å, half at 3.55 Å and none at 5.92 Å", "energy_meV_per_magnetic_atom": -34}, {"order": "parallel spins", "energy_meV_per_magnetic_atom": 0}]}, "structure": {"cell": {"a": 4.58, "c": 8.936}, "sites": [["Li", "2a", 0, 0, 0], ["Cu", "2a", 0, 0, 0.3329], ["Ni", "2a", 0, 0, 0.6693], ["F", "4c", 0.1922, 0.1922, 0.4942], ["F", "4c", 0.195, 0.195, 0.1748], ["F", "4c", 0.2069, 0.2069, 0.8318]], "relaxed_in": "r²SCAN+U (U = 3 eV on Cu and 2.4 eV on Ni)", "starting_structure": "a calculated one from the Alexandria database"}, "ground_state": {"method": "r²SCAN+U", "program": "dft", "energy_above_hull_meV_per_atom": 0}, "notes_on_the_results": {"notes": ["By their coarse meshes of k-points, the list's energies can be several meV off.", "Spins are opposed in all of the Cu–Ni pairs at 3.01 Å and in all at 3.55 Å.", "This is the lowest state found from 16 collinear starts. The list's distances and energies, per Cu or Ni atom, are from rougher runs with fewer k-points, on the structure relaxed from parallel spins. With the two compared states relaxed and with the full k-points, this state lies 70 meV per Cu or Ni atom below parallel spins. The list leaves out further states, from −33 up."]}}